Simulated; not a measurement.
{"formula": "BeSnN2", "space_group": "I-42d", "property": "lattice thermal conductivity", "of": {"temperature_K": 300}, "method": {"name": "the phonons' Boltzmann equation with three-phonon, four-phonon and isotope scattering, and wave-like tunnelling between branches, on forces from r²SCAN", "program": "The DFT code, phono3py 4.13 and FourPhonon 1.3, with our own scripts for the force constants", "known_error": "In our test of r²SCAN near 300 K on 44 crystals that are bonded in three dimensions, it lay typically 13% above single crystals' measured values and 50% above polycrystals', and one in ten was off by a factor of 2."}, "notes": ["The conductivity is a mean over directions, for the perfect lattice as it is at 0 K, whether or not that survives to this temperature.", "The force constants were fitted to the forces in 140 randomly displaced supercells, with Born charges found by perturbation theory with r²SCAN.", "The strongest bonds set the cubic forces' share, which says little of a loosely held atom.", "The carriers' medians are weighted by the heat that each mode carries, and that of the free path needn't be the product of the other two. These medians follow whichever modes still carry the heat, so more scattering can raise them.", "Branches are counted from the lowest at each wavevector.", "The phonons' mesh has 1,210 wavevectors, and a listed mode's share of the heat is that of all its equivalent wavevectors together. The modes nearest Γ also stand for the longer waves that the mesh misses, so their shares, and those of the lowest frequencies, depend on the mesh.", "Tunnelling between branches is in the conductivity, and is left out of the shares of the heat and of the medians.", "The grains' walls are taken to scatter every phonon. The values by axis within one grain include tunnelling.", "The crystal is taken as perfectly ordered, and any mixing of its elements on one kind of site, as in a solid solution, would usually lower the conductivity, and greatly if their masses differ widely.", "Wavevectors q are in the reciprocal axes of the conventional cell.", "The values leave out spin–orbit coupling.", "The remaining notes are on the crystal's structure and ground state.", "The gap in r²SCAN is typically 20 to 30% too narrow, by our tests."], "caution": "The crystal's structure or ground state is in some doubt; see the notes after the results.", "values": {"conductivity_W_per_m_K": 26, "conductivity_by_axis_W_per_m_K": {"a": 27, "b": 27, "c": 25}, "isotopically_pure_conductivity_W_per_m_K": 29, "conductivity_in_100_nm_grains_W_per_m_K": 12, "conductivity_by_axis_within_one_100_nm_grain_W_per_m_K": {"a": 12, "b": 12, "c": 12}, "frequency_below_which_heat_is_carried_in_100_nm_grains_cm-1": {"50%": 107, "90%": 364}, "percent_of_heat_by_the_lowest_three_branches_in_100_nm_grains": 71, "lattice_thermal_diffusivity_mm2_per_s": 11, "isochoric_heat_capacity_MJ_per_m3_K": 2.46, "heat_carriers": {"median_free_path_nm": 120, "median_speed_km_per_s": 3.4, "median_lifetime_ps": 30, "percent_of_heat_capacity_that_carries_half_the_heat": 1.3}, "frequency_below_which_heat_is_carried_cm-1": {"50%": 82, "90%": 175}, "percent_of_heat_by_frequency_cm-1": {"0 to 50": 24, "50 to 100": 40, "100 to 150": 21, "150 to 200": 9, "200 to 250": 1, "250 to 300": 0, "300 to 350": 0, "350 to 400": 1, "over 400": 4}, "percent_of_heat_by_branch": {"1": 32, "2": 21, "3": 32, "4": 6, "5": 3, "6": 1, "7 to 24": 6}, "modes_that_carry_the_most_heat": [{"branch": 3, "at": "q = (1/11, 0, 0)", "equivalent_wavevectors": 4, "frequency_cm-1": 45, "speed_km_per_s": 6.4, "lifetime_ps": 160, "percent_of_heat": 6.8}, {"branch": 3, "at": "q = (1/11, 0, 1/5)", "equivalent_wavevectors": 8, "frequency_cm-1": 72, "speed_km_per_s": 6.6, "lifetime_ps": 47, "percent_of_heat": 3.9}, {"branch": 1, "at": "q = (1/11, 0, 1/5)", "equivalent_wavevectors": 8, "frequency_cm-1": 33, "speed_km_per_s": 3.2, "lifetime_ps": 190, "percent_of_heat": 3.7}, {"branch": 3, "at": "q = (1/11, 1/11, 0)", "equivalent_wavevectors": 4, "frequency_cm-1": 70, "speed_km_per_s": 6.8, "lifetime_ps": 75, "percent_of_heat": 3.1}, {"branch": 3, "at": "q = (0, 0, 1/5)", "equivalent_wavevectors": 2, "frequency_cm-1": 49, "speed_km_per_s": 6.4, "lifetime_ps": 110, "percent_of_heat": 2.7}, {"branch": 1, "at": "q = (1/11, 0, 0)", "equivalent_wavevectors": 4, "frequency_cm-1": 30, "speed_km_per_s": 4.3, "lifetime_ps": 120, "percent_of_heat": 2.3}, {"branch": 3, "at": "q = (1/11, 1/11, 1/5)", "equivalent_wavevectors": 8, "frequency_cm-1": 91, "speed_km_per_s": 6.6, "lifetime_ps": 26, "percent_of_heat": 1.9}, {"branch": 3, "at": "q = (2/11, 1/11, 0)", "equivalent_wavevectors": 8, "frequency_cm-1": 102, "speed_km_per_s": 5.7, "lifetime_ps": 36, "percent_of_heat": 1.7}], "heat_capacity_weighted_anharmonic_linewidth_percent_of_frequency": 0.49, "cubic_forces_at_classical_thermal_displacements_percent_of_harmonic": 14, "four_phonon_percent_of_heat_carrying_phonons_scattering": 2, "tunnelling_percent_of_conductivity": 1}, "structure": {"cell": {"a": 4.433, "c": 8.963}, "sites": [["Be", "4a", 0, 0, 0], ["Sn", "4b", 0, 0, 0.5], ["N", "8d", 0.1978, 0.25, 0.125]], "relaxed_in": "r²SCAN", "starting_structure": "a calculated one from the Open Quantum Materials Database"}, "ground_state": {"method": "r²SCAN", "program": "dft", "energy_above_hull_meV_per_atom": 85, "magnetic_order": "none"}, "notes_on_the_results": {"notes": ["The conductivity would be 2% higher without four-phonon scattering, and unchanged in the relaxation-time approximation.", "Our own correction for the longest sound waves, which phono3py's mesh samples poorly, gives 13% of the conductivity.", "By the fitted force constants, the lowest optical mode at Γ is 176 cm⁻¹, moving the atoms mostly perpendicular to c, with 93% of its kinetic energy on Sn; and the lowest mode of the waves that double the cell, at q = (1/2, 1/2, 0), is 103 cm⁻¹, with 91% of its kinetic energy on Sn. A mode can be low because its atoms are heavy, so these shares needn't show which atom is held most loosely.", "A separate calculation of its harmonic spectrum, by frozen waves, found no imaginary mode at its own wavevectors.", "The remaining notes are on the crystal's structure and ground state.", "Another structure of this formula, one built by analogy with a form of BeSiN₂, in space group Pna2_1, lies 28 meV per atom below the crystal."]}, "run_times": {"this_property": ["Drawing of randomly displaced supercells: 2 s on 4 vCPUs (AMD EPYC).", "r²SCAN single point, 138 runs: from 7 s (24 atoms, 16 k-points) to 22 s (40 atoms, 16 k-points) on 4 vCPUs, summing to 31 min.", "r²SCAN single point, 6 runs: from 8 s (24 atoms, 75 k-points) to 19 s (40 atoms, 60 k-points) on 16 vCPUs (AMD EPYC), summing to 67 s.", "r²SCAN DFPT permittivity and Born charges with their ground state (8 atoms, 200 k-points, further k-points of its own for the field's response): 25 s on 4 vCPUs (AMD EPYC).", "phono3py and FourPhonon, phonon Boltzmann transport with three-phonon scattering and randomly sampled four-phonon processes, after a fit of force constants to given forces (8 atoms, 1,210 three-phonon q-points): 3.0 min on 16 vCPUs (AMD EPYC).", "Together these used 3.2 vCPU-hours."]}}